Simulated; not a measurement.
{"formula": "SiC", "space_group": "P6_3mc", "property": "point defect", "of": {"defect": "Bi on C's site", "site": ["C", "2b", "1/3", "2/3", 0.4381]}, "method": {"name": "HSE06 supercell at one k-point, with the atoms relaxed from where r²SCAN left them after a search in PBEsol, and corrected for its size, with r²SCAN's changes of energy in a larger supercell of 184 atoms", "program": "VASP 6.6.1, with our DFT code for the band gap and the permittivities, and pydefect 0.10.1 for the correction", "known_error": "This sort of defect wasn't checked systematically, but donors' levels deeper than 0.1 eV were 0.3 eV from measured ones on average, and anion vacancies' 0.5 eV; those tests had no larger supercell and no relaxation in the hybrid. This method failed a later check on impurities of many sorts, though it would have passed without the cases in Ge. It missed 11 of 52 measured levels, and we allowed at most a fifth. With each missed one put at a band edge, it was off by 17% of the gap on average, and a guess of mid-gap by 24%. That leaves out 54 more, which it hadn't settled or hadn't been run for. Of the 33 in hosts other than Ge it missed 2, and was off by 9%, against that guess's 24%."}, "notes": ["Spin–orbit coupling is left out, and could move a level in the 6p shell of Bi by half an eV or more, though hardly one in its 6s shell.", "Only the nearest neighbours are listed, so longer bonds may be left out. An element's sites are numbered in the order in which the structure lists them.", "The remaining notes are on the crystal's structure and ground state.", "A crystal with this formula and space group has been made, but this one began from another, predicted structure, and needn't have the same arrangement of atoms.", "The gap in r²SCAN is typically 20 to 30% too narrow, by our tests."], "caution": "Some of these results are doubtful; see the notes after them.", "structure": {"cell": {"a": 3.078, "c": 10.076}, "sites": [["Si", "2a", 0, 0, 0], ["Si", "2b", "1/3", "2/3", 0.2501], ["C", "2a", 0, 0, 0.1874], ["C", "2b", "1/3", "2/3", 0.4381]], "relaxed_in": "r²SCAN", "starting_structure": "a calculated one from the Alexandria database"}, "values": {"host_band_gap_eV": 3.14, "stable_charges": [1, 0], "transition_levels": [{"charges": "+1/0", "above_valence_band_eV": null, "below_conduction_band_eV": null}]}, "ground_state": {"method": "r²SCAN", "program": "our DFT code", "energy_above_hull_meV_per_atom": 0, "magnetic_order": "none"}, "notes_on_the_results": {"notes": ["Charges from +1 to −1 were calculated, in a supercell of 96 atoms whose images lie 10.1 Å apart. There, at one mean-value k-point, away from Γ, VASP relaxed 22 defect structures with PBEsol, and then, with r²SCAN, the best at each charge that the defect held. A relaxation stops, often at its first step in the second functional, once it is predicted to gain under 4 meV more in the first or 8 meV in the second, and that gain is counted. One that runs out of steps may have up to 50 meV left. The size correction (after Kumagai and Oba) uses a static permittivity of 9.8 to 10.4 by axis. Each of two sites of C had its own search through the charges. The numbers here are for the site C2, on which the defect costs least in r²SCAN, to within 0.05 eV, at a charge of 0.", "VASP then relaxed the perfect cell and three of the defect's structures in HSE06, on the same lattice. The perfect cell's atoms hardly moved. The valence-band top is the perfect cell's highest level, moved by r²SCAN's step from its k-point to the true top, and the gap of 3.1 eV is HSE06's by our DFT code.", "A carrier is widely spread in the hybrid. In so small a cell its exchange with itself and the size correction then make its level too deep, so that isn't settled.", "With r²SCAN, VASP also relaxed the states that are stable or nearly so in a larger supercell, of 184 atoms whose images lie 13.0 Å apart, and corrected them likewise. That changed their energies by −0.11 eV at +1, −0.01 eV at 0 and +0.20 eV at −1. HSE06 wasn't run in that cell, and its energies at those charges are given the same changes.", "As the Fermi level rises through the gap, the defect's charge goes from +1 to 0. (+1/0) isn't settled, and came out 2.89 eV above the valence-band top and 0.25 eV below the conduction-band bottom. No negative state was found to be stable in the gap (though the crossing (0/−1) lies only 0.23 eV inside the conduction band).", "Counting from the valence-band top, the study from r²SCAN's energies, in the same gap, has (+1/0) at 2.91 eV.", "At a charge of +1, it has 4 Si at 2.35 Å, where C had 4 Si at 1.89 Å. At a charge of 0, with one unpaired electron, it has 4 Si at 2.37 Å, where C had 4 Si at 1.89 Å.", "The defect's own relaxation in HSE06 gained 0.00 eV at +1, 0.01 eV at 0 and 0.02 eV at −1. At a charge of 0 a carrier has a wide orbital, which in so small a cell gains up to 0.13 eV too much by exchange with itself, so it may be bound that much less.", "The following capture's numbers are only for information, and aren't settled, since its level isn't. At a charge of 0 the defect can capture a hole from the valence-band top, which frees 2.89 eV. The atoms then move, by 0.8 amu^½ Å in mass-weighted distance, and give 0.19 eV to phonons, so the emission peaks at 2.71 eV. Of that relaxation, 0.08 eV is the correction for the cell's size, mostly for the ions' polarisation beyond it. The motion and its forces are only those within the cell. By the forces that set off that motion, the phonons' mean energy is 76 meV, and so the Huang–Rhys factor is 2.4. That makes the band 0.28 eV wide at half its height in the cold, and 0.29 eV at 300 K. The two states' parabolas cross 9.9 eV up, which is the classical barrier to capture without light. Any error in HSE06's gap passes into these energies.", "The levels on the other site are only for information, and are from r²SCAN's energies in the first supercell, counted from HSE06's valence-band top. On C1 it costs 0.06 eV more in mid-gap, and has (+1/0) at 2.96 eV.", "HSE06 often makes so wide a gap too narrow, by a few tenths of an eV or, in the widest, by over 2 eV, so levels may lie further from one edge or both than is given, and one just inside the true gap may be missed.", "The functionals r²SCAN and HSE06 agree that this defect can turn positive (a donor level), and that it is stable at a charge of +1 and 0. A level counts here however deep it is, and needn't dope the crystal. The defect has no settled list of charges in DD-RSH-CAM. No level has a value in two of them. These results aren't independent: each hybrid starts from r²SCAN's structures and spins and tries no other charge, and r²SCAN takes HSE06's band edges.", "Across a series of dopants on C's site in this crystal, r²SCAN, HSE06 and DD-RSH-CAM mostly agree on the trend of the levels that all three give as values. Among 26 dopants, 612 pairs of those levels have the same charges and lie at least 5% of the gap apart in some functional, and all three put 551 of these pairs in the same order. That leaves out any level that one of them doesn't settle, on which they may agree less. On whether a dopant can turn positive, negative, both or neither anywhere in the gap, they agree for 20 of the 24 whose stable charges all three give."]}, "run_times": {"this_property": ["Our DFT code, r²SCAN single point (8 atoms, 192 k-points): 10 s on 4 vCPUs (Intel Xeon).", "Our DFT code, HSE06 single point with band energies (8 atoms, 192 k-points, bands at 2 k-points): 10 s on 16 vCPUs (Intel Xeon).", "Our DFT code, r²SCAN single point with band energies (8 atoms, 300 k-points, bands at 4 k-points): 7 s on 4 vCPUs (Intel Xeon).", "Our DFT code, r²SCAN DFPT Γ-point phonons, permittivity and Born charges with their ground state (8 atoms, 192 k-points, further k-points of its own for the field's response): 13 s on 16 vCPUs (Intel Xeon).", "pydefect, finite-size charge corrections, 28 runs: 2 to 4 s each on 4 vCPUs, summing to 75 s.", "Its runs, timed or not, include those on the perfect crystal, and the semilocal search for the defect's structures."]}}